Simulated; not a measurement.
{"formula": "NiRhGe2", "space_group": "Pmc2_1", "property": "optical response and colour of a metal", "method": {"name": "r²SCAN", "program": "dft", "known_error": "In our tests on 21 metals, its reflectance near 633 nm missed the measured one by 4 percentage points in the median, but by 19 to 28 in copper, TiN and AuAl₂, and in an earlier test by 38 in VN."}, "notes": ["The spectrum is that of independent particles, without local fields or spin–orbit coupling. The free electrons' damping isn't calculated, but taken as 0.1 eV. The transitions between bands are smeared by 0.1 eV, and their lifetimes, which would smooth peaks and dips, are left out.", "A reflectance is a flat surface's at normal incidence, and the colour is that of its mirror reflection in daylight. They and ε are means over polarisations. The film is free-standing and has that mean ε, and the sunlight is AM1.5G. The sphere is far smaller than the wavelength, and a value for a range is a mean over photon energy.", "The lowest plasmon is taken as the first energy at which ε₁ rises through zero with an ε₂ under 2, or under 5 if that zero is sharp. The strongest peak of energy loss can lie far higher. Over 8 eV ε₁ often grazes zero, so the plasmon can be many eV wide, and another zero could have counted. Its energy hasn't been tested against measurement."], "structure": {"cell": {"a": 3.37, "b": 6.106, "c": 5.529}, "sites": [["Ni", "2a", 0, 0.0514, 0], ["Rh", "2b", 0.5, 0.4401, 0.0053], ["Ge", "2a", 0, 0.3162, 0.3136], ["Ge", "2b", 0.5, 0.1665, 0.6901]], "relaxed_in": "r²SCAN", "starting_structure": "a calculated one from the Open Quantum Materials Database"}, "values": {"unscreened_plasma_energy_of_free_electrons_eV": 3.54, "least_unscreened_plasma_energy_over_polarisations_eV": 2.59, "polarisation_of_plasmon_and_onset": "along a", "lowest_plasmon_eV": 19.61, "interband_onset_eV": null, "reflectance_percent": {"450 nm": 50, "550 nm": 52, "633 nm": 51, "650 nm": 51}, "permittivity_at_633_nm": {"ε1": 9.5, "ε2": 22}, "interband_ε2": {"0.5 eV": 25, "0.75 eV": 18, "1 eV": 22, "1.25 eV": 25, "1.5 eV": 26, "2 eV": 22, "3 eV": 16, "5 eV": 13}, "colour_CIELAB": {"L*": 77, "a*": 0, "b*": 2, "C*": 2}, "sunlight_absorbed_by_an_opaque_piece_percent": 48, "daylight_through_a_10_nm_film_percent": 21, "width_of_hyperbolic_range_eV": 0.0, "absorption_of_a_small_sphere_in_water_um2_per_um3": {"400 to 700 nm": 12, "700 to 1350 nm": 4.1}, "mean_interband_ε2_from_800_to_2500_nm": 22}, "ground_state": {"method": "r²SCAN", "program": "dft", "energy_above_hull_meV_per_atom": 0, "magnetic_order": "none"}, "notes_on_the_results": {"notes": ["The free electrons' plasma energy is 3.54 eV (4.4 along a, 2.6 along b and 3.4 along c). The plasmon is given for light polarised along a, where the crystal conducts best. That polarisation's ε₁ first rises through zero at 0.81 eV, but with an ε₂ of 20 that is too damped to count as a plasmon. The lowest zero that is sharp, or has little loss, is the plasmon at 19.61 eV.", "Up to 8 eV, the mean ε₂ of the transitions between bands has a local peak of 27 at 1.4 eV. For light polarised along a, the ε₂ of the transitions between bands is already over 1 at 0.3 eV, the lowest energy that is looked at, so no onset is given. A clear window, in which it stays under 1 just above the plasmon, is looked for only where the plasmon lies under 5 eV.", "At 633 nm, depending on the polarisation, it reflects 53% along a, 52% along b and 48% along c, a contrast of 5 points.", "The absorption of a small sphere of it in water has no strong, clear peak between 0.5 and 5 eV, but rises to 38 μm² per μm³ by 5 eV. The sphere's plasmon needs ε₁ near −3.5 and a small ε₂.", "From 4.50 eV to 4.77 eV, ε₁ is negative for one polarisation and positive for another, and that is the widest of several such stretches. But to count as hyperbolic it has to be larger in size than ε₂ in both, and no such range is 0.05 eV wide. Within that stretch it comes nearest at 4.64 eV, where ε is 0.02 + 12i along a, 1.1 + 14i along b and −0.33 + 13i along c."]}, "run_times": {"this_property": ["r²SCAN single point with independent-particle optics (8 atoms, 540 k-points, 56 empty bands, k·p interpolation between the k-points): 57 min on 4 vCPUs (AMD EPYC)."]}}